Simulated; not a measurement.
{"series": "the O 1s line of O that is bonded to two Si and one La at an interface, from that of the amorphous La₂O₃ there, by the stack", "what_changes": "the stack, and the atom's own place and strain", "about": "These values are gathered from the members' own records, and the series may have further members that aren't given here. A pair of members is compared in the methods that have both. The methods disagree on it if two put it in opposite orders, each by more than any stated margin, and it's otherwise too close to tell if one is within that margin. Signs are counted likewise. A percentage is null where the mean size is within the margin. Agreement between methods doesn't show that they're right.", "quantities": [{"quantity": "its shift, in eV", "methods_and_checks": ["XPS binding energies by ΔSCF in VASP 6.6.1, with plane waves to 420 eV and PAW potentials, in the screened hybrid HSE06, the meta-GGA r²SCAN and the GGA PBEsol, each self-consistent. A binding energy is the total energy with one core electron taken from one atom, less the ground state's, with the atoms held. The valence electrons relax about the hole. The hole is spherical and has no spin, and the other core electrons are frozen, so there are no multiplets, spin–orbit splittings, satellites or widths. The structures were relaxed beforehand in our DFT code's HSE06. The runs have the one k-point (¼, ¼, ¼). The electron leaves the cell, and the hole's periodic images are removed by this study's own solution of Komsa and Pasquarello's model, with the layers' calculated optical permittivities. That leaves a lone hole at its nearest interface, with the thick layer on each side going on for ever, and with any layer of under 8.5 Å between them as it is. No layer has free carriers. Each binding energy is calculated as a difference from the same line in a gas, and put on an absolute scale by the measured O 1s at 539.9 eV in H₂O (as given in Huang, J. Chem. Theory Comput., 20, 7990, 2024). A shift uses no measured value. The valence edge of amorphous La₂O₃ is its bulk's, at the layer's middle in the clean stack, in each functional's own bands, and a crystal's includes spin–orbit coupling. Its distance from this cell's last filled level is our DFT code's, with r²SCAN's for PBEsol. A measurement from the Fermi level is higher by that level's height over the edge. Against measurements, this study's HSE06 values (r²SCAN's at metals) were off on average by 0.32 eV (28.4%) in 55 shifts of atoms at interfaces or defects (with the right sign in 50 of the 51 of 0.3 eV or more), 0.33 eV (12.1%) in 16 shifts between layers (with the right sign in 16 of the 16 of 0.3 eV or more) and 0.42 eV (42% of a typical shift of 1 eV) in 38 lines counted from another element's or from a metal's Fermi level. Our marks are 25% with nine right signs in ten for each of the first two groups, and 0.5 eV for the third. By those, the first misses. Without GeO₂'s values, whose miss led us to change Ge's PAW file, the first group was 0.29 eV (26.6%) off, and the first misses. 49 more measured values have no calculated one. A measured peak's assignment to a bonding is itself often inferred, and some were measured on another shell, as Ga's and Ge's 3d. Of the shifts in the first two groups, O's 12 were 0.50 eV (32.1%) off. As a test of the frozen core, HSE06's shifts between gas molecules were set against all-electron ΔSCF in PySCF: O 1s was, on average over 15 shifts, 0.02 eV (1%) off. Each value is one atom's, in one small model, and atoms of one bonding differ by a few tenths of an eV in a glass. The core is frozen but for the hole."], "members": [{"member": "O174 in a stack of amorphous La₂O₃ on amorphous SiO₂, 1.4 Å into the amorphous SiO₂ from interface 2", "HSE06": 3.11, "r²SCAN": 3.06, "PBEsol": 2.83}, {"member": "O180 in a stack of amorphous La₂O₃ on amorphous SiO₂, 0.5 Å into the amorphous SiO₂ from interface 1", "HSE06": 3.7, "r²SCAN": 3.64, "PBEsol": 3.39}, {"member": "O60 in a stack of amorphous La₂O₃ on amorphous SiO₂, 2.5 Å into the amorphous SiO₂ from interface 1", "HSE06": 4.36, "r²SCAN": 4.29, "PBEsol": 4.0}], "agreement": {"margin": 0.1, "all methods": {"on_each_member's_sign": {"agree": 3, "disagree": 0}, "on_each_pair's_order": {"agree": 3, "disagree": 0}}, "r²SCAN against HSE06": {"on_each_member's_sign": {"agree": 3, "disagree": 0}, "on_each_pair's_order": {"agree": 3, "disagree": 0}, "mean_difference": -0.06, "mean_absolute_difference_as_percent_of_the_mean_size": 1.6, "mean_absolute_difference_in_changes_between_members_as_percent_of_their_mean_size": 1.6}, "PBEsol against HSE06": {"on_each_member's_sign": {"agree": 3, "disagree": 0}, "on_each_pair's_order": {"agree": 3, "disagree": 0}, "mean_difference": -0.317, "mean_absolute_difference_as_percent_of_the_mean_size": 8.5, "mean_absolute_difference_in_changes_between_members_as_percent_of_their_mean_size": 6.4}}}]}